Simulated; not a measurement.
{"formula": "Hf2ZrCo3", "space_group": "Cmmm", "property": "orbital make-up of the electronic states", "method": {"name": "r²SCAN, with Löwdin's projections of the states", "program": "our DFT code", "known_error": "In our tests on 61 crystals, our DFT code and VASP agreed within 0.05 eV on a centre and 1 point on a share nine times in ten, but another choice of orbitals often changes a share by 10 to 60% of itself, and typically moves a centre by 0.1 eV, or by 0.3 for an early metal's d and 0.7 for a metal's p."}, "notes": ["Our DFT code projects the states on free atoms' orbitals, made orthogonal by Löwdin's method, and our own script averages over energy, so counts and shares are approximate.", "A shell's centre is the mean energy of the middle 80% of its filled states, over all its element's atoms, and its marks are the means around their 10% and 90% points. Its count includes its share of the bonds, so a formally empty shell has one too.", "Energies are from the Fermi level, and states are counted down to −12 eV, or −17 for Hf 5d and Zr 4d. A shell may have gaps between its marks, so its centre is a mean and needn't be a level. Weight in a distant band can pull a mark far out, and the centre too.", "Densities of states are of both spins, and are converged to about 5%, except beside narrow peaks and in dips. Those at the Fermi level are averaged over about 0.1 eV, so beside a steep edge they take in its tail.", "The rest of the states lies in shells that aren't named, such as most elements' outer s, or in no orbital, as between the atoms. Most metals' empty p shells aren't projected on, so their neighbours' counts and shares take in part of that weight.", "These states are calculated without spin–orbit coupling, which would split Hf 5d.", "The remaining notes are on the crystal's structure and ground state.", "r²SCAN puts the magnetic metals Cr, Fe and Co too low in energy beside many of their compounds, so one that has been made can seem unstable, most of all where that element is among its competing phases.", "r²SCAN can give a metal moments that are too large, or that the real one lacks, and can choose the wrong order."], "structure": {"cell": {"a": 4.502, "b": 13.513, "c": 3.181}, "sites": [["Hf", "4i", 0, 0.3328, 0], ["Zr", "2a", 0, 0, 0], ["Co", "2c", 0.5, 0, 0.5], ["Co", "4j", 0, 0.1685, 0.5]], "relaxed_in": "r²SCAN", "starting_structure": "a calculated one from the Alexandria database"}, "values": {"filled_shells": {"Hf 5d": {"electrons_per_atom": 3.2, "centre_eV": -2.59, "lower_mark_eV": -4.5, "upper_mark_eV": -0.8}, "Zr 4d": {"electrons_per_atom": 3.2, "centre_eV": -2.51, "lower_mark_eV": -4.4, "upper_mark_eV": -0.7}, "Co 3d": {"electrons_per_atom": 7.7, "centre_eV": -2.5, "lower_mark_eV": -3.9, "upper_mark_eV": -1.4}}, "states_at_the_fermi_level_per_eV_per_atom": 0.43, "mean_states_per_eV_per_atom_in_ranges_from_the_fermi_level": {"−1.5 to 0 eV": 0.72, "−0.3 to 0 eV": 0.41, "0 to 0.3 eV": 0.48, "0 to 1.5 eV": 0.89}, "shares_at_the_fermi_level_percent": {"Hf 5d": 38, "Zr 4d": 24, "Co 3d": 18, "the rest": 20}, "states_at_the_fermi_level_per_eV_per_atom_of_its_element": {"Hf 5d": 0.48, "Zr 4d": 0.62, "Co 3d": 0.16}}, "ground_state": {"method": "r²SCAN", "program": "our DFT code", "energy_above_hull_meV_per_atom": 2, "magnetic_order": "ferromagnetic"}, "notes_on_the_results": {"notes": ["Within 1.5 eV of the Fermi level the density of states, per eV and atom and averaged over about 0.1 eV, is highest (2.11) at the lower end of that range. Within 1.5 eV of the Fermi level it is lowest (0.41) at −0.25 eV."]}, "run_times": {"this_property": ["Our DFT code, r²SCAN single point with density of states (6 atoms, 704 k-points, 4,725-point k-mesh for the density of states, spin-polarised): 58 s on 16 vCPUs (AMD EPYC)."]}}